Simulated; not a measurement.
{"formula": "Ag3Te2Se", "space_group": "Immm", "property": "plasma frequency and Fermi velocity", "method": {"name": "r²SCAN", "program": "The DFT code and BoltzTraP2 26.3.1", "known_error": "In our tests on 28 metals, its plasma frequencies missed the measured ones by 13% in the median and were mostly too high, most of all in the magnets Fe and FeSn, at 1.7 and 2.6 times the measured."}, "notes": ["BoltzTraP2 interpolated the bands from 1734 irreducible k-points. The sums over the Fermi surface are at 300 K, without spin–orbit coupling. The plasma frequency is Drude's, unscreened. All electrons are taken to have one mean free path λ, which isn't calculated. Correlations that make electrons heavier are left out."], "values": {"plasma_frequency_eV": 6.09, "rms_fermi_velocity_1e5_m_per_s": 7.78, "resistivity_times_mean_free_path_1e-16_ohm_m2": 10.7, "lowest_plasma_frequency_eV": 5.59, "highest_plasma_frequency_eV": 6.53, "resistivity_times_mean_free_path_along_best_axis_1e-16_ohm_m2": 9.31, "resistivity_times_mean_free_path_along_worst_axis_1e-16_ohm_m2": 12.1}, "structure": {"cell": {"a": 4.013, "b": 5.736, "c": 12.157}, "sites": [["Ag", "2a", 0, 0, 0], ["Ag", "4i", 0, 0, 0.3441], ["Te", "4j", 0.5, 0, 0.1669], ["Se", "2d", 0.5, 0, 0.5]], "relaxed_in": "r²SCAN", "starting_structure": "a calculated one from the Alexandria database"}, "ground_state": {"method": "r²SCAN", "program": "dft", "energy_above_hull_meV_per_atom": 63, "magnetic_order": "none"}, "notes_on_the_results": {"notes": ["The plasma frequency is 6.53 eV along b, 6.11 along a and 5.59 along c, with a root mean square of 6.09. On their own k-mesh, these sums have 0.55 states per eV and atom at the Fermi level.", "The resistivity times λ is 9.31 × 10⁻¹⁶ Ω m² along b, 11.0 along a and 12.1 along c, with a harmonic mean of 10.7."]}, "run_times": {"this_property": ["r²SCAN single point with band energies (6 atoms, 320 k-points, bands at 98 k-points): 14 s on 4 vCPUs (AMD EPYC).", "r²SCAN single point with band energies, 7 runs (6 atoms, 320 k-points): from 10 s (bands at 249 k-points) to 16 s (bands at 639 k-points) on 16 vCPUs (AMD EPYC), summing to 87 s.", "BoltzTraP2, band interpolation and Boltzmann transport, 4 runs (6 atoms, 5 bands): from 9 s (98 irreducible k-points) to 21 s (1,734 irreducible k-points) on 4 vCPUs, summing to 51 s.", "Together these used 28 vCPU-minutes."]}}